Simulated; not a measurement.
{"formula": "Ni2B", "space_group": "I4/mcm", "property": "relaxed structure and ground state", "method": {"name": "r²SCAN", "program": "ABINIT 10.8.3", "in_general": "The crystal is relaxed with density functional theory in ABINIT, a plane-wave PAW code, using r²SCAN, a meta-GGA functional, with spin. DFT starts from a learned potential's guess (PET-MAD or PET-OMat) where that lies near the starting structure, and from the starting structure too where the guess goes far. A few collinear magnetic orders are tried wherever a moment survives, and the relaxation keeps the starting symmetry unless such an order lowers it. All this is at 0 K, for perfectly ordered crystals, without zero-point energy, spin–orbit coupling, a Hubbard U or long-range dispersion forces. ABINIT's PAW files are the JTH set, which was made with PBE."}, "values": {"volume_Å3_per_atom": 8.56, "density_g_per_cm3": 8.29, "formation_energy_eV_per_atom": -0.283, "band_gap_eV": 0.0, "magnetic_order": "none"}, "structure": {"cell": {"a": 4.932, "c": 4.221}, "sites": [["Ni", "8h", 0.1692, 0.6692, 0], ["B", "4a", 0, 0, 0.25]], "relaxed_in": "r²SCAN", "starting_structure": "a measured one from the Crystallography Open Database", "before_relaxation": {"space_group": "I4/mcm", "cell": {"a": 4.991, "c": 4.247}, "sites": [["Ni", "8h", 0.1677, 0.6677, 0], ["B", "4a", 0, 0, 0.25]]}}, "measured": ["Measured at an unlisted temperature: a = 4.991 Å and c = 4.247 Å (Havinga et al., Journal of the Less Common Metals, 1972; COD 1511265). The relaxed volume is 3.0% smaller. In the measured cell, the relaxed fractional coordinates put every atom within 0.02 Å of its measured place."], "notes_on_the_results": {"notes": ["Relaxed Ni₂B: space group I4/mcm, 6 atoms in the primitive cell, 8.56 Å³ per atom, 8.29 g/cm³", "Neighbours: Ni has 4 B at 2.11 Å and 11 Ni at 2.36 to 2.69 Å. B has 2 B at 2.11 Å and 8 Ni at 2.11 Å.", "Formation energy: −0.283 eV per atom, from ferromagnetic fcc Ni (space group Fm-3m) and α-rhombohedral B (space group R-3m).", "Magnetism: no moments. No lower state came from starting with parallel or opposed spins.", "Band gap (r²SCAN): none, so it is a metal. The density of states at the Fermi level, averaged over about 0.1 eV, is 0.58 per eV per atom."]}, "run_times": {"this_calculation": ["ABINIT, r²SCAN single point, 11 runs: from 52 s (6 atoms, 8×8×8 k-mesh, light settings) to 7.5 min (12 atoms, 256 k-points, spin-polarised, light settings) on 16 vCPUs, summing to 42 min.", "The learned potential PET-OMat, finite-difference Hessian to precondition DFT's relaxation, 2 runs (6 atoms): 11 to 12 s each on 4 vCPUs (AMD EPYC).", "ABINIT, r²SCAN relaxation, 2 runs (6 atoms, 2 steps): 2.5 min (360 k-points) and 2.9 min (864 k-points) on 16 vCPUs (AMD EPYC).", "ABINIT, r²SCAN single point with band energies (6 atoms, 864 k-points, bands at 216 k-points): 2.4 min on 16 vCPUs (AMD EPYC).", "Together these used 13 vCPU-hours."]}}